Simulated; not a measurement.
{"formula": "SrAg2Si2", "space_group": "I4/mmm", "property": "vacancy", "of": {"defect": "Si vacancy", "charge": 0}, "method": {"name": "r²SCAN supercell, relaxed in a fixed cell", "program": "dft", "known_error": "In 25 pure metals the vacancy's energy was 0.3 eV from the measured one on average and up to 1.1 eV off; no alloy or metallic compound was checked, and of magnetic compounds only two oxides, whose O vacancies were 0.3 and 0.9 eV too high."}, "notes": ["It is in a supercell of 50 atoms that repeats every 9.8 Å."], "caution": "Some of these results are doubtful; see the notes after them.", "structure": {"cell": {"a": 4.386, "c": 10.506}, "sites": [["Sr", "2a", 0, 0, 0], ["Ag", "4d", 0, 0.5, 0.25], ["Si", "4e", 0, 0, 0.3891]], "relaxed_in": "r²SCAN", "starting_structure": "a measured one from the Crystallography Open Database"}, "values": {"formation_energy_with_its_atom_put_in_its_element_eV": 1.43, "the_same_with_no_atom_moved_eV": 1.52, "element_as": "Si (space group Fd-3m)", "change_of_net_moment_muB": 0.0}, "ground_state": {"method": "r²SCAN", "program": "dft", "energy_above_hull_meV_per_atom": 9, "magnetic_order": "none"}, "notes_on_the_results": {"notes": ["Relaxing moves the nearest atoms: 1 Si by 0.06 Å outwards; 4 Ag by 0.12 Å outwards.", "A learned potential (PET-OMat) gave DFT its first guess, and found no other low minimum by pushing the atoms around this vacancy.", "The crystal lies above a mixture that has elemental Si, so Si's chemical potential in it may be above the element's, which would raise the energy by as much."]}, "run_times": {"this_property": ["The learned potential PET-OMat, relaxations of a supercell with a vacancy (49 atoms, 1 defect position): 24 s on 16 vCPUs (Intel Xeon).", "r²SCAN relaxation in a fixed cell, 2 runs (18 k-points, 4 steps): 40 s (50 atoms) and 50 s (49 atoms) on 16 vCPUs (AMD EPYC).", "r²SCAN single point, 5 runs: from 24 s (5 atoms, 1,500 k-points) to 3.8 min (49 atoms, 150 k-points) on 16 vCPUs (AMD EPYC), summing to 7.0 min.", "r²SCAN single point (5 atoms, 180 k-points): 11 s on 4 vCPUs (AMD EPYC).", "Together these used 2.4 vCPU-hours.", "Its runs, timed or not, include those on the perfect crystal, but not any shared ones behind its element's energy."]}}